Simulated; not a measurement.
{"formula": "MgGeO3", "space_group": "Cmcm", "property": "point defect", "of": {"defect": "Cl on O's site", "site": ["O", "8f", 0, 0.3691, 0.5599]}, "method": {"name": "HSE06 supercell at one k-point, with the atoms held where r²SCAN left them after a search in PBEsol, and corrected for its size", "program": "VASP 6.6.1, with our DFT code for the band gap and the permittivities, and pydefect 0.10.1 for the correction", "known_error": "Twenty donors' levels were 0.13 eV from measured ones on average, but the eight deeper than 0.1 eV were 0.3 off and the worst 1.2."}, "notes": ["Charges from +1 to −1 were calculated, in a supercell of 120 atoms whose images lie 10.9 Å apart. There, at one mean-value k-point, away from Γ, VASP relaxed twelve defect structures with PBEsol, and then, with r²SCAN, the best at each charge that the defect held. A relaxation stops, often at its first step in the second functional, once it is predicted to gain under 4 meV more in the first or 8 meV in the second, and that gain is counted. One that runs out of steps may have up to 50 meV left. The size correction (after Kumagai and Oba) uses a static permittivity of 11 to 36 by axis. Of two sites it is on the one that is lowest at a charge of +1, by 0.89 eV in PBEsol. Its other charges were started only there, and on another site its levels may differ.", "Only the nearest neighbours are listed, so longer bonds may be left out.", "The remaining notes are on the crystal's structure and ground state.", "The gap in r²SCAN is typically 20 to 30% too narrow, by our tests."], "caution": "Some of these results are doubtful; see the notes after them.", "values": {"host_band_gap_eV": 4.73, "stable_charges": null, "transition_levels": [{"charges": "+1/-1", "above_valence_band_eV": null, "below_conduction_band_eV": null}]}, "structure": {"cell": {"a": 2.809, "b": 9.342, "c": 6.931}, "sites": [["Mg", "4c", 0, 0.26, 0.25], ["Ge", "4a", 0, 0, 0], ["O", "4c", 0, 0.9169, 0.25], ["O", "8f", 0, 0.3691, 0.5599]], "relaxed_in": "r²SCAN", "starting_structure": "a calculated one from the Materials Project"}, "ground_state": {"method": "r²SCAN", "program": "our DFT code", "energy_above_hull_meV_per_atom": 140, "magnetic_order": "none"}, "notes_on_the_results": {"notes": ["VASP then ran HSE06 on three of the defect's structures and on the perfect cell, with the atoms held. Those are the states that were stable in r²SCAN or might become so, and the hybrid hasn't tested any other charge. The valence-band top is the perfect cell's highest level, moved by r²SCAN's step from its k-point to the true top, and the gap of 4.7 eV is HSE06's by our DFT code.", "As the Fermi level rises through the gap, the defect's charge seems to go from +1 to −1. (+1/−1) isn't settled: at a charge of 0, the study in r²SCAN, with self-interaction taken out, traps its electron, and the hybrid binds it less than that study does, and by under 0.6 eV if at all, on a structure from that study. Whatever that state's energy, the charges +1 and −1 cross 4.67 eV above the valence-band top and 0.06 eV below the conduction-band bottom, so the donor level is at least that deep. The charge of −1 may not be stable at all, since the state at a charge of 0 may lie lower.", "Counting from the valence-band top, the study from r²SCAN's energies, in the same gap, has (+1/0) at 4.36 eV. That study's energy at a charge of 0 isn't plain r²SCAN's, whose self-interaction tends to spread a carrier. The trapped electron's energy is taken from its orbital, as calculated in the same structure without that carrier. Not all of that study's levels are settled.", "At a charge of +1, it has 2 Ge at 2.31 Å, 3 Mg at 2.43 to 2.59 Å and 6 O at 2.60 to 2.74 Å, where O had 2 Ge at 1.91 Å, 3 Mg at 2.27 to 2.38 Å and 5 O at 2.61 to 2.76 Å, and lies 0.3 Å off the site. At a charge of −1, it has 2 Ge at 2.31 to 2.47 Å, 3 Mg at 2.39 to 2.63 Å and 5 O at 2.63 to 2.78 Å, where O had 2 Ge at 1.91 Å, 3 Mg at 2.27 to 2.38 Å and 5 O at 2.61 to 2.98 Å.", "With self-interaction taken out, the study in r²SCAN traps an electron 0.37 eV from the conduction-band bottom, at a charge of 0. Methods can differ by half an eV or more on such a carrier, even on one structure.", "At a charge of −1 the extra electrons spread widely from each of the search's usual starting structures that settled in PBEsol, whose conduction band lies too low. So four distorted starting structures were relaxed again at a k-point where that band lies 0.80 eV higher. The lowest structure that kept those electrons localised was relaxed in r²SCAN at the usual k-point, and kept them there too.", "These further numbers aren't settled. A state at a charge of 0 isn't counted, since a carrier is bound less than in r²SCAN with its self-interaction taken out. If it is counted, then by HSE06's own states, at +1, 0 and −1, (+1/0) lies 0.23 eV inside the conduction band.", "No starting structure put a second electron into the first one's distortion, so a state with two may lie lower than any here, which would deepen its level or add one.", "HSE06 often makes so wide a gap too narrow, by a few tenths of an eV or, in the widest, by over 2 eV, so levels may lie further from one edge or both than is given, and one just inside the true gap may be missed.", "The remaining notes are on the crystal's structure and ground state.", "The crystal lies 140 meV per atom above another structure of this formula, a measured one (COD 9000963) in space group C2/c."]}, "run_times": {"this_property": ["Our DFT code, r²SCAN single point (10 atoms, 120 k-points): 8 s on 4 vCPUs (AMD EPYC).", "Our DFT code, HSE06 single point with band energies (10 atoms, 81 k-points, bands at 4 k-points): 24 s on 16 vCPUs (AMD EPYC).", "Our DFT code, r²SCAN single point with band energies (10 atoms, 300 k-points, bands at 4 k-points): 18 s on 4 vCPUs (AMD EPYC).", "Our DFT code, r²SCAN DFPT Γ-point phonons, permittivity and Born charges with their ground state (10 atoms, 120 k-points, further k-points of its own for the field's response): 12 s on 16 vCPUs (AMD EPYC).", "pydefect, finite-size charge corrections, 17 runs: 2 to 4 s each on 4 vCPUs (AMD EPYC), summing to 43 s.", "Its runs, timed or not, include those on the perfect crystal, and the semilocal search for the defect's structures."]}}